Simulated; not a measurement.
{"molecule": "Mo(PF3)2", "what": "How bis(trifluorophosphine)molybdenum ionises, takes up an electron and breaks into ions, in the gas", "formula": "F6MoP2", "ligands": {"PF3": "trifluorophosphine"}, "about": "Each species is calculated as one molecule in vacuum, in its lowest form found. Molecules are chosen to fill series, and some have never been made.", "series": ["The ions of M(PF3)2, in the gas", "The ions of MoL2 (L neutral), in the gas", "The ions of Mo(CO)₂₋ₙ(PF3)ₙ, in the gas", "The ions of Mo(PF3)ₙ, in the gas", "Ions by the loss of PF3 from M(PF3)2, in the gas", "Ions by the loss of L from MoL2 (L neutral), in the gas", "Ions by the loss of PF3 from Mo(PF3)ₙ, in the gas"], "method": {"program": "PySCF 2.15.1, with density fitting. Our own code converges most of its orbitals, by direct minimisation, moves the atoms, and does some of its sums in a faster order.", "structures": "Relaxed in ωB97X-D3(BJ) and def2-TZVP (def2-SVP on C and H past 12 atoms), with core potentials beyond Kr, and with diffuse s and p functions for an anion. Differences of its forces gave the harmonic vibrations. Hirshfeld's charges and spins rest on spherical, spin-restricted Hartree–Fock atoms in their ground configurations, with fractional fillings.", "search": "A neutral's shapes, conformers and spins were searched with the learned potential OrbMol-v2, and then with DFT. Each ion was relaxed in its likely spins, first in def2-SVP, from the neutral's structure, from forms that the potential proposed and, with up to 8 atoms, from stretched and bent ones. It's the lowest form that any start reached, even if its bonds changed. Other isomers weren't searched for, and may lie lower.", "energies": "Differences of single points on those structures, with all electrons and scalar relativity (X2C), in x2c-TZVPPall with diffuse s, p and d functions (on H, x2c-TZVPall with a diffuse s). Each electronic state is the lowest found in ωB97X-D3(BJ), and the other methods start from it. Open shells are unrestricted, and so is a singlet where that was found to lower it. The main method is ωB97M-V, whose VV10 term is added after convergence, and B2GP-PLYP is a double hybrid. Each species has the spin that is lowest in ωB97M-V, unless all three other functionals put another lower. PBE0, and r²SCAN more so, tend to spread a hole or an extra electron too widely, which makes such ions too stable. An anion counts only if it holds its electron, in ωB97M-V and at its own structure, since the energy of one that doesn't depends on the basis.", "shared_terms": "Every method's value includes the same spin–orbit shift, from two-component X2C with Boettger's screening, in a split-valence basis, with 30% exact and 70% non-collinear Slater exchange, whose spin part is scaled where a transition metal's spin would otherwise change. In tests that scaling itself lowered a state by up to 0.14 eV (2% of an ionisation energy), and which states had it isn't recorded. The shift can also miss much of a degenerate level's lowering, which matters most in small radicals of heavy metals. Adiabatic values and thresholds are for 0 K, with the same unscaled zero-point energies. Vertical ones have none. An affinity is positive where the anion lies below the neutral.", "neutrals_whose_search_was_refined_in_PBE0-D3(BJ)_in_dft": ["Mo(PF3)2", "PF3"]}, "checks_against_measurements": ["On 24 measured vertical ionisation energies of transition metals' compounds (d⁰ and d¹⁰ halides and oxides, metallocenes and two carbonyls), ωB97M-V is off by a mean of 0.22 eV (2.3%), which passes the limit of 5% that was set beforehand, as do its trends. It had no case like this one, so this counts as unchecked.", "On 23 measured adiabatic ionisation energies of transition metals' compounds (small oxides, carbonyls, Cp compounds and three monofluorides), ωB97M-V is off by a mean of 0.22 eV (2.9%), which passes the limit of 5% that was set beforehand, as do its trends. It had no case like this one, so this counts as unchecked.", "On 36 measured adiabatic electron affinities of transition metals' compounds (mostly oxides and carbonyls, with only two halides), ωB97M-V is off by a mean of 0.20 eV (9.8%), which passes the limit of 12% that was set beforehand, as do its trends. It had no case like this one, so this counts as unchecked.", "On 14 measured vertical detachment energies (two thirds of them of metal halides' closed-shell anions), ωB97M-V is off by a mean of 0.13 eV (2.7%), but that is too few to judge. It gave no value for 1 more. Its mean signed error is -2.0%, and its largest is 0.22 eV. Its differences between related molecules are 17% off, and 5 of the 5 that are clearly not zero have the right sign. The other methods' mean errors are PBE0-D3(BJ) 11.1% on 14, r²SCAN-D4 15.0% on 14, B2GP-PLYP-D3(BJ) 5.4% on 14, CCSD(T) 1.2% on 14.", "On 16 measured thresholds of dissociative ionisation (of halomethanes, three hydrides and three carbonyls), ωB97M-V is off by a mean of 0.25 eV (2.1%), which passes the limit of 3% that was set beforehand, as do its trends. It had no case like this one, so this counts as unchecked.", "Vertical affinities and the other thresholds have no check of their own."], "check_of_the_search": "120 of these molecules, of up to 25 atoms, were drawn at random and calculated again from other starts, with twice the search. Of 63 main-group ones, 59 kept their ionisation energies and adiabatic affinity within 0.05 eV (about 0.5% of an ionisation energy), and in 1 a value changed by over 0.2 eV or only one search found the ion. Of 57 with a transition metal, 54 kept their ionisation energies and adiabatic affinity within 0.05 eV (about 0.5% of an ionisation energy), and in none a value changed by over 0.2 eV or only one search found the ion.", "check_in_a_second_code": "Psi4 1.11 repeated ωB97M-V's single points for 56 small molecules drawn at random, from its own first guess and with no search for the electronic state. Of 99 adiabatic ionisation energies and affinities, 88 agree within 0.02 eV (about 0.2% of an ionisation energy, or 1% of an affinity), and 9 differ by over 0.1 eV. In 8 of those Psi4's total energies are the higher, as they would be if it stopped in a higher state. The median difference is 0.3 meV. ", "doubts": ["Some of these results are doubtful; see the notes after them."], "ionisation": {"vertical_ionisation_energy": {"eV": {"ωB97M-V": 7.56, "PBE0-D3(BJ)": 7.62, "r²SCAN-D4": 7.63, "B2GP-PLYP-D3(BJ)": 7.84}, "agreement": "They agree on its sign, and span 0.28 eV (4% of ωB97M-V's).", "of_which_eV": {"spin–orbit": 0.0}}, "adiabatic_ionisation_energy": {"eV": {"ωB97M-V": 6.66, "PBE0-D3(BJ)": 6.74, "r²SCAN-D4": 6.89, "B2GP-PLYP-D3(BJ)": 6.94}, "agreement": "They agree on its sign, and span 0.28 eV (4% of ωB97M-V's).", "of_which_eV": {"zero-point": -0.01, "spin–orbit": 0.0}}, "the_ion's_relaxation_from_the_neutral's_structure_in_ωB97M-V_eV": -0.89, "the_orbital_that_is_emptied_in_ωB97M-V": {"percent_on": {"Mo 4d": 78, "P 3p": 11, "F 2p": 6}, "rms_radius_Å": 1.5, "without_that_electron_it_is_a": "quartet"}}, "attachment": {"vertical_electron_affinity": {"eV": {"ωB97M-V": 1.26, "PBE0-D3(BJ)": 1.34, "r²SCAN-D4": 1.4, "B2GP-PLYP-D3(BJ)": 1.43}, "agreement": "They agree on its sign, and span 0.17 eV (13% of ωB97M-V's).", "of_which_eV": {"spin–orbit": 0.01}}, "adiabatic_electron_affinity": {"eV": {"ωB97M-V": 1.65, "PBE0-D3(BJ)": 1.78, "r²SCAN-D4": 1.87, "B2GP-PLYP-D3(BJ)": 1.89}, "agreement": "They agree on its sign, and span 0.24 eV (15% of ωB97M-V's).", "of_which_eV": {"zero-point": 0.03, "spin–orbit": 0.0}}, "anion's_vertical_detachment_energy": {"eV": {"ωB97M-V": 1.85, "PBE0-D3(BJ)": 2.14, "r²SCAN-D4": 2.08, "B2GP-PLYP-D3(BJ)": 2.12}, "agreement": "They agree on its sign, and span 0.29 eV (16% of ωB97M-V's).", "of_which_eV": {"spin–orbit": -0.01}}, "the_ion's_relaxation_from_the_neutral's_structure_in_ωB97M-V_eV": -0.37, "the_extra_electron's_orbital_in_the_relaxed_anion_in_ωB97M-V": {"percent_on": {"Mo 5s": 48, "Mo 4d": 46, "beyond the free atoms' filled and partly filled shells": 5}, "rms_radius_Å": 1.9, "without_that_electron_it_is_a": "singlet"}}, "breaking": {"a_threshold_is": "The least energy that an electron has to bring, for two parts at rest in their lowest forms. An ion can appear later than that, since no barrier or rate of breaking is calculated, and attachment happens only at the molecule's resonances, which aren't calculated either. A negative threshold means that the step gives out energy. To break a bond into neutrals or an ion pair, an electron usually has to excite the molecule first, which can take several eV more than the energy given. Only the breaks that are listed were calculated, and another, such as one within a ligand or the loss of H2 or HX, may need less.", "breaks": [{"parts": [{"species": "Mo(PF3)", "name": "(trifluorophosphine)molybdenum", "spins": {"Mo(PF3)": "quintet", "Mo(PF3)⁺": "sextet", "Mo(PF3)⁻": "quartet"}, "in_ωB97M-V_eV": {"adiabatic ionisation energy": 6.04, "adiabatic electron affinity": 1.02}}, {"species": "PF3", "name": "phosphorus trifluoride", "spins": {"PF3": "singlet", "PF3⁺": "doublet", "PF3⁻": "doublet"}, "in_ωB97M-V_eV": {"adiabatic ionisation energy": 11.4, "adiabatic electron affinity": -0.36}}], "thresholds": [{"bond dissociation energy at 0 K": "Mo(PF3)2 → Mo(PF3) + PF3", "eV": {"ωB97M-V": 1.48, "PBE0-D3(BJ)": 1.57, "r²SCAN-D4": 1.64, "B2GP-PLYP-D3(BJ)": 1.83}, "agreement": "They agree on its sign, and span 0.35 eV (24% of ωB97M-V's).", "of_which_eV": {"zero-point": -0.08, "spin–orbit": -0.03}}, {"dissociative ionisation": "e⁻ + Mo(PF3)2 → Mo(PF3)⁺ + PF3 + 2 e⁻", "eV": {"ωB97M-V": 7.52, "PBE0-D3(BJ)": 7.78, "r²SCAN-D4": 7.97, "B2GP-PLYP-D3(BJ)": 7.99}, "agreement": "They agree on its sign, and span 0.47 eV (6% of ωB97M-V's).", "of_which_eV": {"zero-point": -0.06, "spin–orbit": 0.0}, "dissociation_energy_of_Mo(PF3)2⁺_into_these_in_ωB97M-V_eV": 0.86}, {"dissociative ionisation": "e⁻ + Mo(PF3)2 → Mo(PF3) + PF3⁺ + 2 e⁻", "eV": {"ωB97M-V": 12.88, "PBE0-D3(BJ)": 12.75, "r²SCAN-D4": 12.66, "B2GP-PLYP-D3(BJ)": 13.08}, "agreement": "They agree on its sign, and span 0.42 eV (3% of ωB97M-V's).", "of_which_eV": {"zero-point": -0.05, "spin–orbit": -0.03}, "dissociation_energy_of_Mo(PF3)2⁺_into_these_in_ωB97M-V_eV": 6.22}, {"dissociative attachment": "e⁻ + Mo(PF3)2 → Mo(PF3)⁻ + PF3", "eV": {"ωB97M-V": 0.46, "PBE0-D3(BJ)": 0.71, "r²SCAN-D4": 0.77, "B2GP-PLYP-D3(BJ)": 0.94}, "agreement": "They agree on its sign, and span 0.48 eV (104% of ωB97M-V's).", "of_which_eV": {"zero-point": -0.1, "spin–orbit": -0.01}, "dissociation_energy_of_Mo(PF3)2⁻_into_these_in_ωB97M-V_eV": 2.11}, {"dissociative attachment": "e⁻ + Mo(PF3)2 → Mo(PF3) + PF3⁻", "eV": {"ωB97M-V": 1.84, "PBE0-D3(BJ)": 1.78, "r²SCAN-D4": 1.81, "B2GP-PLYP-D3(BJ)": 2.17}, "agreement": "They agree on its sign, and span 0.39 eV (21% of ωB97M-V's).", "of_which_eV": {"zero-point": -0.16, "spin–orbit": -0.03}, "dissociation_energy_of_Mo(PF3)2⁻_into_these_in_ωB97M-V_eV": 3.49}, {"ion pair": "e⁻ + Mo(PF3)2 → Mo(PF3)⁺ + PF3⁻ + e⁻", "eV": {"ωB97M-V": 7.88, "PBE0-D3(BJ)": 7.99, "r²SCAN-D4": 8.14, "B2GP-PLYP-D3(BJ)": 8.33}, "agreement": "They agree on its sign, and span 0.45 eV (6% of ωB97M-V's).", "of_which_eV": {"zero-point": -0.14, "spin–orbit": 0.0}}]}], "notes": ["In ωB97M-V the lowest dissociative ionisation here is e⁻ + Mo(PF3)2 → Mo(PF3)⁺ + PF3 + 2 e⁻, at 7.52 eV. It's the lowest in the other methods too.", "In ωB97M-V the lowest dissociative attachment here is e⁻ + Mo(PF3)2 → Mo(PF3)⁻ + PF3, at 0.46 eV. It's the lowest in the other methods too."]}, "structures": [{"species": "Mo(PF3)2", "spin": "triplet", "⟨S²⟩_in_ωB97M-V": 2.01, "spins_relaxed": ["singlet", "triplet", "quintet"], "electronic_energies_of_other_low_spins_over_this_one_eV": {"singlet": {"ωB97M-V": 0.02, "PBE0-D3(BJ)": 0.18, "r²SCAN-D4": 0.05, "B2GP-PLYP-D3(BJ)": 0.05}}, "in_ωB97X-D3(BJ)": {"parts": [{"part": "Mo", "count": 1, "Hirshfeld_charge_e": 0.28, "Hirshfeld_spin": 1.82}, {"part": "PF3", "count": 2, "distances_Å": {"Mo–P": 2.206}, "Hirshfeld_charge_e": -0.15, "Hirshfeld_spin": 0.1}], "angles_degrees": {"P–Mo–P": [82]}, "zero_point_energy_eV": 0.578, "atoms_Å": "Mo 0.000 0.000 0.000; F -2.616 -1.736 -0.935; P -1.319 -0.990 -1.465; F -0.812 -2.170 -2.372; F -2.047 -0.183 -2.602; F 0.722 0.071 -3.290; P 1.143 0.463 -1.827; F 1.456 1.979 -2.153; F 2.629 -0.066 -1.942"}}, {"species": "Mo(PF3)2⁺", "spin": "sextet", "⟨S²⟩_in_ωB97M-V": 8.76, "spins_relaxed": ["doublet", "quartet", "sextet"], "electronic_energies_of_other_low_spins_over_this_one_eV": {"quartet": {"ωB97M-V": 0.12, "PBE0-D3(BJ)": 0.14, "r²SCAN-D4": 0.09, "B2GP-PLYP-D3(BJ)": 0.13}, "doublet": {"ωB97M-V": 0.64, "PBE0-D3(BJ)": 0.7, "r²SCAN-D4": 0.53, "B2GP-PLYP-D3(BJ)": 0.63, "note": "This is a mixture of spins (⟨S²⟩ is 1.27 in ωB97M-V), so the pure doublet's gap may differ much."}}, "starts_relaxed": {"by the learned potential": 42, "by DFT": 7}, "in_ωB97X-D3(BJ)": {"parts": [{"part": "Mo", "count": 1, "Hirshfeld_charge_e": 0.42, "Hirshfeld_spin": 4.65}, {"part": "PF3", "count": 2, "distances_Å": {"Mo–P": 2.582}, "Hirshfeld_charge_e": 0.29, "Hirshfeld_spin": 0.18}], "angles_degrees": {"P–Mo–P": [179]}, "zero_point_energy_eV": 0.569, "atoms_Å": "Mo 0.000 0.000 0.000; F -1.317 -3.169 0.890; P -0.845 -2.412 -0.363; F 0.160 -3.405 -0.970; F -2.053 -2.574 -1.302; F 0.563 3.401 -0.813; P 0.825 2.422 0.345; F 0.226 3.183 1.541; F 2.334 2.607 0.577"}}, {"species": "Mo(PF3)2⁻", "spin": "doublet", "⟨S²⟩_in_ωB97M-V": 0.76, "spins_relaxed": ["doublet", "quartet", "sextet"], "electronic_energies_of_other_low_spins_over_this_one_eV": {"quartet": {"ωB97M-V": 0.36, "PBE0-D3(BJ)": 0.33, "r²SCAN-D4": 0.36, "B2GP-PLYP-D3(BJ)": 0.46}}, "starts_relaxed": {"by the learned potential": 42, "by DFT": 7}, "in_ωB97X-D3(BJ)": {"parts": [{"part": "Mo", "count": 1, "Hirshfeld_charge_e": -0.12, "Hirshfeld_spin": 1.01}, {"part": "PF3", "count": 2, "distances_Å": {"Mo–P": 2.143}, "Hirshfeld_charge_e": -0.44, "Hirshfeld_spin": 0.0}], "angles_degrees": {"P–Mo–P": [84]}, "zero_point_energy_eV": 0.55, "atoms_Å": "Mo 0.000 0.000 0.000; F -2.220 -2.324 -0.712; P -0.930 -1.485 -1.233; F -0.186 -2.801 -1.785; F -1.597 -1.177 -2.666; F 0.892 0.663 -3.135; P 1.345 0.227 -1.652; F 2.557 1.309 -1.609; F 2.292 -0.949 -2.212"}}], "notes_on_the_results": {"doubts": ["The singlet of Mo(PF3)2 lies too close to its triplet to be sure of its spin.", "The quartet of Mo(PF3)2⁺ lies too close to its sextet to be sure of its spin.", "The septet of Mo(PF3) lies too close to its quintet to be sure of its spin.", "The methods disagree on the spin of Mo(PF3)⁻: the sextet is lower in PBE0-D3(BJ) and r²SCAN-D4, by up to 0.21 eV. The relaxed Mo(PF3)⁻ is taken as the quartet in every method.", "In ωB97M-V, Mo(PF3)⁻ is a mixture of spins (⟨S²⟩ is 4.37, against 3.75 for a pure quartet), and no energy is corrected for that."]}, "run_times": ["ωB97X-D3(BJ) relaxations of a neutral species, with its vibrations, and its single points in four functionals and with spin–orbit coupling, and its ions at that structure, its Hartree–Fock orbitals and its dipole in small fields, in PySCF (9 atoms): 2,884 s on 8 vCPUs (Intel Xeon).", "search over the ions' shapes, conformers and spins, with the learned potential OrbMol-v2, 3 runs (4 to 9 atoms): 19 to 56 s each on 4 vCPUs (AMD EPYC).", "ωB97X-D3(BJ) relaxations of a cation, with its vibrations, and its single points in four functionals and with spin–orbit coupling, in PySCF (9 atoms): 3,051 s on 8 vCPUs (Intel Xeon).", "ωB97X-D3(BJ) relaxations of an anion, with its vibrations, and its single points in four functionals and with spin–orbit coupling, in PySCF (9 atoms): 3,372 s on 8 vCPUs (AMD EPYC).", "search over shapes, conformers and spins, with the learned potential OrbMol-v2 (5 atoms): 30 s on 4 vCPUs (Intel Xeon).", "ωB97X-D3(BJ) relaxations of a neutral species, with its vibrations, and its single points in four functionals and with spin–orbit coupling, and its ions at that structure, its Hartree–Fock orbitals and its dipole in small fields, in PySCF, 2 runs (4 to 5 atoms): 63 to 2,118 s each on 4 vCPUs (AMD EPYC).", "ωB97X-D3(BJ) relaxations of a cation, with its vibrations, and its single points in four functionals and with spin–orbit coupling, in PySCF, 2 runs (4 to 5 atoms): 135 to 540 s each on 4 vCPUs (AMD EPYC).", "ωB97X-D3(BJ) relaxations of an anion, with its vibrations, and its single points in four functionals and with spin–orbit coupling, in PySCF, 2 runs (4 to 5 atoms): 226 to 1,591 s each on 4 vCPUs (AMD EPYC)."]}